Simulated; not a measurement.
{"formula": "CuMnNbS4", "space_group": "Imma", "property": "plasma frequency and Fermi velocity", "method": {"name": "r²SCAN", "program": "The DFT code and BoltzTraP2 26.3.1", "known_error": "In our tests on 28 metals, its plasma frequencies missed the measured ones by 13% in the median and were mostly too high, most of all in the magnets Fe and FeSn, at 1.7 and 2.6 times the measured."}, "notes": ["BoltzTraP2 interpolated the bands from 5110 irreducible k-points. The sums over the Fermi surface are at 300 K, without spin–orbit coupling. The plasma frequency is Drude's, unscreened. All electrons are taken to have one mean free path λ, which isn't calculated. Correlations that make electrons heavier are left out.", "These are the figures of the magnetic order that is given, and can change much with that order.", "The remaining notes are on the crystal's structure and ground state.", "Without a U, r²SCAN can turn an insulating sulfide or selenide with moments into a metal, as r²SCAN did GaV₄S₈ in our tests, though most such metals had no gap in HSE06 either.", "r²SCAN can give a metal moments that are too large, or that the real one lacks, and can choose the wrong order."], "values": {"plasma_frequency_eV": 2.39, "rms_fermi_velocity_1e5_m_per_s": 3.36, "resistivity_times_mean_free_path_1e-16_ohm_m2": 30.3, "lowest_plasma_frequency_eV": 2.07, "highest_plasma_frequency_eV": 2.73, "resistivity_times_mean_free_path_along_best_axis_1e-16_ohm_m2": 23.6, "resistivity_times_mean_free_path_along_worst_axis_1e-16_ohm_m2": 38.2}, "structure": {"cell": {"a": 6.953, "b": 7.189, "c": 10.323}, "sites": [["Cu", "4e", 0, 0.25, 0.6187], ["Mn", "4a", 0, 0, 0], ["Nb", "4c", 0.25, 0.25, 0.25], ["S", "8h", 0, 0.0052, 0.2518], ["S", "8i", 0.2382, 0.25, 0.0104]], "relaxed_in": "r²SCAN", "starting_structure": "a calculated one from the Alexandria database"}, "ground_state": {"method": "r²SCAN", "program": "dft", "energy_above_hull_meV_per_atom": 41, "magnetic_order": "antiferromagnetic"}, "notes_on_the_results": {"notes": ["The plasma frequency is 2.73 eV along a, 2.31 along c and 2.07 along b, with a root mean square of 2.39. On their own k-mesh, these sums have 0.36 states per eV and atom at the Fermi level.", "The resistivity times λ is 23.6 × 10⁻¹⁶ Ω m² along a, 32.7 along c and 38.2 along b, with a harmonic mean of 30.3."]}, "run_times": {"this_property": ["r²SCAN single point with band energies, 21 runs (14 atoms, 7×7×7 k-mesh, spin-polarised): from 27 s (bands at 88 k-points) to 61 s (bands at 568 k-points) on 16 vCPUs, summing to 17 min.", "BoltzTraP2, band interpolation and Boltzmann transport, 4 runs (14 atoms, 10 bands): from 3 s (88 irreducible k-points) to 16 s (1,810 irreducible k-points) on 4 vCPUs (AMD EPYC), summing to 27 s.", "BoltzTraP2, band interpolation and Boltzmann transport (14 atoms, 10 bands, 5,110 irreducible k-points): 87 s on 32 vCPUs (AMD EPYC).", "Together these used 5.2 vCPU-hours."]}}